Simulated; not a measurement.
{"formula": "CsBr", "space_group": "Pm-3m", "property": "the electronic and static permittivities, Born charges and optical vibrations at Γ", "method": {"name": "the dielectric response, starting from the crystal as relaxed in r²SCAN", "program": "our DFT code", "run_in": "r²SCAN", "as_run": ["Our DFT code calculated the response to a field and the vibrations at Γ by perturbation theory in r²SCAN, for the relaxed crystal."], "by_quantity": ["birefringence: r²SCAN, of the electrons alone, at long wavelengths; in size", "refractive index: r²SCAN, of the electrons alone, at long wavelengths"], "in_general": "Perturbation theory gives the electronic permittivity and, except in most magnets, the Born charges. Where it can't take the ground state's functional, another stands in. Harmonic vibrations give the ions' part. Against measurements, r²SCAN's electronic permittivity was typically 5% off (HSE06's 2%), at worst 31% high or 66% low, and the top frequency 3%. Across 120 crystals, r²SCAN's static permittivity was typically 4% off below 20, and 21% above. Our DFT code gives the electrons' response and force constants. A repeat uses VASP. Our own scripts take slopes where runs give only forces or Berry phases, impose symmetry and sum rules, find the modes, and apply Gonze and Lee's formulas."}, "notes": ["Our DFT code calculated the response to a field and the vibrations at Γ by perturbation theory in r²SCAN, for the relaxed crystal."], "structure": {"cell": {"a": 4.324}, "sites": [["Cs", "1a", 0, 0, 0], ["Br", "1b", 0.5, 0.5, 0.5]], "relaxed_in": "r²SCAN", "starting_structure": "a measured one from the Crystallography Open Database"}, "values": {"electronic_permittivity": 2.86, "static_permittivity": 7.1, "refractive_index": 1.692, "birefringence": 0, "lowest_optical_vibration_at_Γ_in_cm⁻¹": 69, "highest_vibration_at_Γ_without_the_longitudinal_shift_in_cm⁻¹": 69, "highest_vibration_at_Γ_with_the_longitudinal_shift_in_cm⁻¹": 109}, "notes_on_the_results": {"notes": ["Electronic permittivity ε∞, with the ions held: 2.86. Well below the gap and above the vibrations, the mean gives a refractive index of 1.692.", "Born charges in e, as means over directions: Cs +1.29, Br −1.29.", "Static permittivity, with the ions free and the cell held: 7.15. The ions' part comes from the vibration at 69 cm⁻¹, whose kinetic energy is 62% Br and 38% Cs.", "Optical vibrations at Γ, without the longitudinal shift, in cm⁻¹: 69* (×3). Those marked * are infrared-active. With the field that a long polar wave brings, the highest frequency in any direction is 109 cm⁻¹."]}, "run_times": {"this_calculation": ["Our DFT code, r²SCAN DFPT Γ-point phonons, permittivity and Born charges with their ground state (2 atoms, 108 k-points, 144-point k-mesh for the field's response in a reduced basis): 19 s on 4 vCPUs (Intel Xeon)."]}}